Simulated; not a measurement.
{"series": "Permittivity and gap: rutile TiO₂ with 1 Sn for Ti in 8 formula units, as a (hkl) film at +2% biaxial strain", "what_changes": "the film's plane", "about": "These values are gathered from the members' own records, and the series may have further members that aren't given here. A pair of members is compared in the methods that have both. The methods disagree on it if two put it in opposite orders, each by more than any stated margin, and it's otherwise too close to tell if one is within that margin. Signs are counted likewise. A percentage is null where the mean size is within the margin. Agreement between methods doesn't show that they're right.", "quantities": [{"quantity": "1000 over the static permittivity normal to the film", "methods_and_checks": ["DFT in VASP at 0 K, in small ordered cells, from structures that the learned potential PET-MAD proposed. Each functional has its own relaxations. A ferroelectric cell's permittivity is that of one frozen domain. So a dopant or strain that makes it more polar can lower it here, and yet raise it at room temperature, by bringing the Curie point nearer. No such permittivity has a check against measurements. Of the checks against measurements that bear on such cells, r²SCAN+rVV10 passed 1 and missed 4, as the members' records say. It missed the check of changes with doping and alloying. A doped cell is one arrangement in one shape of cell, either of which can decide the sign of a change. Undoped rutile TiO₂ is much too soft here. Its permittivity in r²SCAN+rVV10 is about 270 along a and 440 along c, against a measured 90 and 167 at room temperature, and 115 and 251 at 4 K (Samara and Peercy). So it probably turns polar too readily with strain or dopants. In PBEsol even the stress-free crystal distorts, by its vibration at (½, ½, ¼), which the real one doesn't."], "members": [{"note": "By formal charges, its ions' shifts give a polarisation in µC/cm² of 3.4 in r²SCAN+rVV10, 5.4 in PBEsol and 0 in the LDA. Its own record lists a doubt.", "r²SCAN+rVV10": 5.7, "PBEsol": 5.5}, {"note": "By formal charges, its ions' shifts give a polarisation in µC/cm² of 8.2 in r²SCAN+rVV10, 11.6 in PBEsol and 7.7 in the LDA. Its own record lists a doubt.", "r²SCAN+rVV10": 10.7, "PBEsol": 10.1, "LDA": 11.5}]}, {"quantity": "1000 over the mean static permittivity", "methods_and_checks": ["DFT in VASP at 0 K, in small ordered cells, from structures that the learned potential PET-MAD proposed. Each functional has its own relaxations. A ferroelectric cell's permittivity is that of one frozen domain. So a dopant or strain that makes it more polar can lower it here, and yet raise it at room temperature, by bringing the Curie point nearer. No such permittivity has a check against measurements. Of the checks against measurements that bear on such cells, r²SCAN+rVV10 passed 1 and missed 4, as the members' records say. It missed the check of changes with doping and alloying. A doped cell is one arrangement in one shape of cell, either of which can decide the sign of a change. Undoped rutile TiO₂ is much too soft here. Its permittivity in r²SCAN+rVV10 is about 270 along a and 440 along c, against a measured 90 and 167 at room temperature, and 115 and 251 at 4 K (Samara and Peercy). So it probably turns polar too readily with strain or dopants. In PBEsol even the stress-free crystal distorts, by its vibration at (½, ½, ¼), which the real one doesn't."], "members": [{"note": "By formal charges, its ions' shifts give a polarisation in µC/cm² of 3.4 in r²SCAN+rVV10, 5.4 in PBEsol and 0 in the LDA. Its own record lists a doubt.", "PBEsol": 6.4}, {"note": "By formal charges, its ions' shifts give a polarisation in µC/cm² of 8.2 in r²SCAN+rVV10, 11.6 in PBEsol and 7.7 in the LDA. Its own record lists a doubt.", "PBEsol": 7.7, "LDA": 4.6}]}, {"quantity": "the permittivity between fields of ±1 MV/cm normal to the film", "methods_and_checks": ["DFT in VASP at 0 K, in small ordered cells, from structures that the learned potential PET-MAD proposed. Each functional has its own relaxations. Of the checks against measurements that bear on such cells, r²SCAN+rVV10 passed none and missed 1, as the members' records say. A doped cell is one arrangement in one shape of cell, either of which can decide the sign of a change."], "members": [{"note": "Its own record lists a doubt.", "r²SCAN+rVV10": 163.0, "PBEsol": 179.0, "LDA": 165.0}, {"note": "Its own record lists a doubt.", "r²SCAN+rVV10": 91.0, "PBEsol": 95.1, "LDA": 84.4}]}, {"quantity": "the gap, in eV", "methods_and_checks": ["DFT in VASP at 0 K, in small ordered cells, from structures that the learned potential PET-MAD proposed. Each functional has its own relaxations, but for the hybrids and any G₀W₀, which are on the r²SCAN+rVV10 structures. Of the checks against measurements that bear on such cells, HSE06 passed 1 and missed none, as the members' records say. A doped cell is one arrangement in one shape of cell, either of which can decide the sign of a change."], "members": [{"note": "Its own record lists a doubt.", "r²SCAN+rVV10": 2.36, "PBEsol": 2.02, "LDA": 1.93, "HSE06": 3.59, "dielectric-dependent hybrid": 3.33}, {"note": "Its own record lists a doubt.", "r²SCAN+rVV10": 2.33, "PBEsol": 1.93, "LDA": 1.89, "HSE06": 3.56, "dielectric-dependent hybrid": 3.3}]}]}